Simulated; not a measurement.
{"formula": "BaLaGa", "space_group": "P4/nmm", "property": "orbital make-up of the electronic states", "method": {"name": "r²SCAN, with Löwdin's projections of the states", "program": "our DFT code", "known_error": "In our tests on 61 crystals, our DFT code and VASP agreed within 0.05 eV on a centre and 1 point on a share nine times in ten, but another choice of orbitals often changes a share by 10 to 60% of itself, and typically moves a centre by 0.1 eV, or by 0.3 for an early metal's d and 0.7 for a metal's p."}, "notes": ["Our DFT code projects the states on free atoms' orbitals, made orthogonal by Löwdin's method, and our own script averages over energy, so counts and shares are approximate.", "A shell's centre is the mean energy of the middle 80% of its filled states, over all its element's atoms, and its marks are the means around their 10% and 90% points. Its count includes its share of the bonds, so a formally empty shell has one too.", "Energies are from the Fermi level, and states are counted down to −12 eV, or −17 for Ba 5p, La 5d, Ga 4s and Ga 4p. A shell may have gaps between its marks, so its centre is a mean and needn't be a level. Weight in a distant band can pull a mark far out, and the centre too.", "Densities of states are of both spins, and are converged to about 5%, except beside narrow peaks and in dips. Those at the Fermi level are averaged over about 0.1 eV, so beside a steep edge they take in its tail.", "The rest of the states lies in shells that aren't named, such as most elements' outer s, or in no orbital, as between the atoms. Most metals' empty p shells aren't projected on, so their neighbours' counts and shares take in part of that weight.", "The empty d shell of Ba is projected on for the shares, and not for the counts.", "The d shells of Ba and La are wide enough to take in part of the neighbours' states, so their weight in the filled states and at the Fermi level can be too high.", "The f shell of La is empty in the free atom, so its count is mixed in from other states, and its weight in the filled states and at the Fermi level depends much on the projection.", "These states are calculated without spin–orbit coupling, which would split Ba 5p."], "structure": {"origin_choice": 2, "cell": {"a": 5.235, "c": 8.053}, "sites": [["Ba", "2c", 0.25, 0.25, 0.3743], ["La", "2a", 0.75, 0.25, 0], ["Ga", "2c", 0.25, 0.25, 0.7823]], "relaxed_in": "r²SCAN", "starting_structure": "a calculated one from the Alexandria database"}, "values": {"filled_shells": {"Ba 5p": {"electrons_per_atom": 5.9, "centre_eV": -14.25, "lower_mark_eV": -14.5, "upper_mark_eV": -14.1}, "La 5d": {"electrons_per_atom": 2.3, "centre_eV": -1.37, "lower_mark_eV": -4.9, "upper_mark_eV": -0.3}, "La 4f": {"electrons_per_atom": 0.1, "centre_eV": -0.69, "lower_mark_eV": -2.8, "upper_mark_eV": -0.2}, "Ga 4s": {"electrons_per_atom": 1.4, "centre_eV": -5.52, "lower_mark_eV": -5.8, "upper_mark_eV": -5.1}, "Ga 4p": {"electrons_per_atom": 2.7, "centre_eV": -0.94, "lower_mark_eV": -1.8, "upper_mark_eV": -0.3}}, "states_at_the_fermi_level_per_eV_per_atom": 0.35, "mean_states_per_eV_per_atom_in_ranges_from_the_fermi_level": {"−1.5 to 0 eV": 1.01, "−0.3 to 0 eV": 0.72, "0 to 0.3 eV": 0.39, "0 to 1.5 eV": 1.01}, "shares_at_the_fermi_level_percent": {"La 5d": 39, "Ga 4p": 34, "Ba 5d": 17, "La 4f": 3, "the rest": 6}, "states_at_the_fermi_level_per_eV_per_atom_of_its_element": {"Ba 5d": 0.18, "La 5d": 0.42, "La 4f": 0.036, "Ga 4s": 0.003, "Ga 4p": 0.36}}, "ground_state": {"method": "r²SCAN", "program": "our DFT code", "energy_above_hull_meV_per_atom": 32, "magnetic_order": "none"}, "notes_on_the_results": {"notes": ["Within 1.5 eV of the Fermi level the density of states, per eV and atom and averaged over about 0.1 eV, is highest (1.77) at the upper end of that range. Within 1.5 eV of the Fermi level it is lowest (0.31) at +0.05 eV."]}, "run_times": {"this_property": ["Our DFT code, r²SCAN single point with density of states, 2 runs (6 atoms, 245 k-points, 1,352-point k-mesh for the density of states): 32 to 47 s each on 4 vCPUs (AMD EPYC).", "Of these, the runs added for the analysis of the shells (methods run: r²SCAN) used 2.1 vCPU-minutes.", "Of these, the runs added for the analysis of the Fermi level (methods run: r²SCAN) used 3.1 vCPU-minutes.", "A calculation may also rest on runs that weren't added for it."]}}